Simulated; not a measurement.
{"formula": "Ca2ZnAsN", "space_group": "P2_1/m", "property": "Seebeck coefficient against doping and temperature", "of": {"carriers": "electrons"}, "method": {"name": "Boltzmann equation at a constant relaxation time, on HSE06's bands with spin–orbit coupling, as our own script fitted them to its levels and r²SCAN's", "program": "The DFT code and BoltzTraP2 26.3.1", "known_error": "In our only tests with gaps over 1 eV in r²SCAN, on three oxides and TiCoSb, whose gaps reach 2.2 eV, it fell short of all 14 measured coefficients, typically by a third."}, "notes": ["BoltzTraP2 interpolated the bands from 665 k-points that symmetry leaves distinct, and misses further points near the edges by about 2 meV.", "Each mass is that of one parabolic band with as many electrons and the same conductivity or Seebeck coefficient.", "The values without an axis are for grains of all orientations side by side. In so low a symmetry the axes are the conductivity's principal ones, which are found anew at each doping and temperature.", "While one sign of carrier conducts, the coefficient depends on how the relaxation time changes with energy, and not on its length. The second set of values has scattering in proportion to the density of states, which in doped crystals missed measurements by more, nearly always falling short, and sometimes had the wrong sign.", "The highest power factor is sought among the dopings of 10¹⁷ to 10²¹ per cm³ that give the coefficient the carriers' own sign, and leave the Fermi level within 0.5 eV of the gap.", "Doping only moves the Fermi level in the static crystal's bands, which is crude at 10²¹ per cm³. Phonon drag and polarons are left out, and whether the crystal can be so doped or so heated isn't calculated."], "caution": "Some of these results are doubtful; see the notes after them.", "values": {"net_doping_per_cm3": [1e+18, 1e+19, 1e+20, 1e+21], "seebeck_coefficient_microvolt_per_K": {"300 K": [-604, -407, -217, -75], "600 K": [-699, -500, -305, -128], "900 K": [-746, -550, -353, -165]}, "seebeck_coefficient_with_scattering_by_density_of_states_microvolt_per_K": {"300 K": [-540, -343, -156, -40], "600 K": [-637, -439, -245, -88], "900 K": [-679, -498, -302, -127]}, "seebeck_coefficient_by_axis_microvolt_per_K": {"best conducting": {"300 K": [-611, -414, -224, -82], "600 K": [-709, -511, -315, -137], "900 K": [-754, -559, -362, -172]}, "second": {"300 K": [-601, -404, -214, -73], "600 K": [-695, -497, -302, -125], "900 K": [-745, -547, -350, -162]}, "third": {"300 K": [-597, -399, -209, -60], "600 K": [-682, -484, -288, -111], "900 K": [-731, -533, -336, -150]}}, "conductivity_over_relaxation_time_1e18_per_ohm_m_s": {"300 K": [0.033, 0.33, 3.2, 25], "600 K": [0.027, 0.27, 2.7, 23], "900 K": [0.023, 0.23, 2.3, 21]}, "conductivity_over_relaxation_time_by_axis_1e18_per_ohm_m_s": {"best conducting": {"300 K": [0.042, 0.42, 4.2, 36], "600 K": [0.038, 0.38, 3.7, 34], "900 K": [0.034, 0.34, 3.4, 31]}, "second": {"300 K": [0.031, 0.31, 3.0, 24], "600 K": [0.025, 0.25, 2.5, 21], "900 K": [0.021, 0.21, 2.1, 19]}, "third": {"300 K": [0.025, 0.24, 2.4, 16], "600 K": [0.019, 0.18, 1.8, 14], "900 K": [0.015, 0.15, 1.4, 12]}}, "undoped_seebeck_coefficient_microvolt_per_K": {"900 K": 503}, "undoped_seebeck_coefficient_with_scattering_by_density_of_states_microvolt_per_K": {"900 K": 804}, "undoped_seebeck_coefficient_by_axis_microvolt_per_K": {"best conducting": {"900 K": 671}, "second": {"900 K": -66}, "third": {"900 K": -237}}, "undoped_conductivity_over_relaxation_time_1e18_per_ohm_m_s": {"900 K": 0.0018}, "undoped_conductivity_over_relaxation_time_by_axis_1e18_per_ohm_m_s": {"best conducting": {"900 K": 0.0043}, "second": {"900 K": 0.00063}, "third": {"900 K": 0.00049}}, "undoped_carriers_of_each_sign_per_cm3": {"900 K": 1.6e+16}, "fermi_level_above_the_conduction_band_bottom_eV": {"300 K": [-0.12, -0.06, 0.01, 0.13], "600 K": [-0.29, -0.18, -0.05, 0.11], "900 K": [-0.5, -0.32, -0.14, 0.08]}, "conductivity_mass_in_electron_masses": {"300 K": [0.86, 0.86, 0.88, 1.1], "600 K": [1.0, 1.0, 1.1, 1.2], "900 K": [1.2, 1.2, 1.2, 1.4]}, "seebeck_mass_in_electron_masses": {"300 K": [2.4, 2.4, 2.4, 2.6], "600 K": [2.5, 2.5, 2.5, 2.5], "900 K": [2.4, 2.4, 2.4, 2.3]}, "highest_power_factor_over_relaxation_time_1e10_W_per_m_K2_s": {"300 K": 18, "600 K": 39, "900 K": 56}, "doping_at_that_power_factor_per_cm3": {"300 K": 3e+20, "600 K": 6e+20, "900 K": 9e+20}, "seebeck_coefficient_at_that_power_factor_microvolt_per_K": {"300 K": -134, "600 K": -160, "900 K": -170}, "gap_of_these_bands_eV": 1.45}, "structure": {"cell": {"a": 6.676, "b": 3.842, "c": 7.996, "beta": 107.52}, "sites": [["Ca", "2e", 0.1767, 0.25, 0.3725], ["Ca", "2e", 0.191, 0.25, 0.9661], ["Zn", "2e", 0.5339, 0.25, 0.7497], ["As", "2e", 0.6931, 0.25, 0.3034], ["N", "2e", 0.8327, 0.25, 0.8286]], "relaxed_in": "r²SCAN", "starting_structure": "a calculated one from the Alexandria database"}, "ground_state": {"method": "r²SCAN", "program": "dft", "energy_above_hull_meV_per_atom": 0, "magnetic_order": "none"}, "notes_on_the_results": {"notes": ["The bands are r²SCAN's, corrected by a fit to HSE06's own levels at 54 k-points. Near the edges the fit misses a point that is left out of it by about 9 meV, on average.", "The bands have a gap of 1.45 eV, against a gap of 1.02 eV in r²SCAN with spin–orbit coupling.", "Within 0.3 eV of their bottom, the conduction bands have minima at a point near k = (0.3, 0.5, −0.19) (2 valleys, shared by 2 bands) and at Γ (one valley, 0.25 eV higher). Here k is in the reciprocal axes of the conventional cell. Near the conduction band's bottom the fit misses one of HSE06's own levels by 46 meV, so a valley there may be only the fit's, and the electrons' masses and coefficients may be well off. Valleys with a barrier of under 15 meV between them count as one.", "At 900 K and light doping, the undoped crystal's own electrons and holes shrink the second set's values, which then hang on the gap.", "The undoped values hang on the gap, and the coefficient above all on the assumption that electrons and holes have the same relaxation time. At 900 K they hold only for a perfect crystal, since a real one's defects can outnumber so few carriers. At 900 K the coefficient can be tens of μV/K off, since the sums count no state over 18 kT from the Fermi level. At 300 and 600 K the gap is too wide for the sums to give them.", "The remaining notes are on the crystal's structure and ground state.", "At its size, the gap in r²SCAN is typically 20 to 40% too narrow, by our tests, and can be under half the real one."]}, "run_times": {"this_property": ["r²SCAN+SOC single point with band energies, 10 runs (10 atoms, 50 k-points): from 7 s (bands at 12 k-points) to 34 s (bands at 129 k-points) on 16 vCPUs (AMD EPYC), summing to 3.5 min.", "Gaussian-process model of a hybrid's correction to the bands, 4 runs: 1 s each on 4 vCPUs (AMD EPYC), summing to 4 s.", "HSE06+SOC single point with band energies, 3 runs (10 atoms, 30 k-points, light settings): from 67 s (bands at 12 k-points) to 79 s (bands at 18 k-points) on 16 vCPUs (AMD EPYC), summing to 3.6 min.", "BoltzTraP2, band interpolation and Boltzmann transport (10 atoms, 7 bands, 665 irreducible k-points): 32 s on 4 vCPUs (AMD EPYC).", "BoltzTraP2, band interpolation and search for valleys (10 atoms, 7 bands, 665 irreducible k-points): 26 s on 4 vCPUs (AMD EPYC).", "Together these used 2.0 vCPU-hours."]}}